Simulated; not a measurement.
{"formula": "La6AsTe3S2", "space_group": "C2/m", "property": "surface energy and work function", "of": {"face": "(1 0 -1)", "termination": "3 La, with AsTe3S2 at 0.15 Å beneath it as cut"}, "method": {"name": "r²SCAN+rVV10 on a slab", "program": "dft", "known_error": "In our r²SCAN tests, work functions were 0.2 eV too low on average and up to 0.7 (37 faces of 16 crystals), and five elements' mean surface energies within 21% of measurement; compounds' are untested."}, "notes": ["The surface stress is rough: in our test on one face of a metal, it went from 0.8 to 1.9 N/m with the mesh and the thickness.", "The cut breaks 5.2 La–Te (3.25 to 3.28 Å), 3.4 La–S (2.95 Å), 1.7 La–As (2.99 Å) and 1.7 La–La (4.01 Å) bonds per nm², for the two new faces together.", "The slab is bare and stoichiometric. A learned potential (PET-OMat) chose its cut and starting positions, from which r²SCAN+rVV10 relaxed it. A reconstruction may have been missed, and no other thickness was tried.", "The values leave out spin–orbit coupling."], "structure": {"cell": {"a": 7.523, "b": 13.029, "c": 7.777, "beta": 108.81}, "sites": [["La", "4i", 0.266, 0, 0.7861], ["La", "8j", 0.2405, 0.1683, 0.2155], ["As", "2a", 0, 0, 0], ["Te", "2d", 0, 0.5, 0.5], ["Te", "4h", 0, 0.1651, 0.5], ["S", "4g", 0, 0.3329, 0]], "relaxed_in": "r²SCAN+rVV10", "starting_structure": "a calculated one from the Alexandria database", "slab": {"atoms": 48, "thickness_A": 12.4, "surface_cell": {"a": 8.91, "b": 13.03, "gamma": 90.0}}}, "values": {"surface_energy_J_per_m2": 0.71, "work_function_eV": 2.64, "tensile_surface_stress_averaged_over_directions_N_per_m": 1.1, "outer_atoms_move_out_from_slab_middle_A": {"La": -0.22}}, "ground_state": {"method": "r²SCAN+rVV10", "program": "dft", "energy_above_hull_meV_per_atom": 6, "magnetic_order": "none"}, "run_times": {"this_property": ["The learned potential PET-OMat, first guess at the structure, which DFT may not use (12 atoms): 7 s on 4 vCPUs (AMD EPYC).", "The learned potential PET-OMat, screening and relaxations of candidate slabs, 3 runs (at most 112 atoms): from 25 s (1 face) to 4.5 min (17 faces) on 16 vCPUs (AMD EPYC), summing to 5.7 min.", "r²SCAN+rVV10 relaxation in a fixed cell, 3 runs (cell with vacuum): from 42 s (48 atoms, 15 k-points, 5 steps) to 2.1 min (48 atoms, 12 k-points, 5 steps) on 16 vCPUs, summing to 3.9 min.", "r²SCAN+rVV10 single point, 6 runs: from 44 s (48 atoms, 35 k-points, cell with vacuum) to 3.6 min (12 atoms, 630 k-points) on 16 vCPUs, summing to 11 min.", "Together these used 5.6 vCPU-hours.", "These runs were for 3 cuts of its faces together."]}}